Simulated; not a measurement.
{"formula": "Ag2WS4", "space_group": "P-42m", "property": "lattice thermal conductivity", "of": {"temperature_K": 300}, "method": {"name": "the phonons' Boltzmann equation with three-phonon, four-phonon and isotope scattering, and wave-like tunnelling between branches, on forces from r²SCAN+rVV10", "program": "The DFT code, phono3py 4.13 and FourPhonon 1.3, with our own scripts for the force constants", "known_error": "In our test of r²SCAN+rVV10 near 300 K on 14 crystals of layers or chains, and none of molecules, it was typically a factor of 1.4 from the measured value, and mostly too high."}, "notes": ["The crystal is taken as perfectly ordered, and any mixing of its elements on one kind of site, as in a solid solution, would usually lower the conductivity, and greatly if their masses differ widely.", "The conductivity is a mean over directions, for the perfect lattice as it is at 0 K, whether or not that survives to this temperature.", "The force constants were fitted to the forces in 148 randomly displaced supercells, with Born charges found by perturbation theory with r²SCAN.", "Across weak bonds the value is the least sure: in three layered crystals, other random supercells moved it by 11 to 24%, and the ratio of the best direction to the worst by up to 37%.", "The strongest bonds set the cubic forces' share, which says little of a loosely held atom.", "The carriers' medians are weighted by the heat that each mode carries, and that of the free path needn't be the product of the other two. These medians follow whichever modes still carry the heat, so more scattering can raise them.", "The carriers' speed along a direction is only its part that way, and the figures that name no direction are of the mean.", "Branches are counted from the lowest at each wavevector.", "The phonons' mesh has 1,573 wavevectors, and a listed mode's share of the heat is that of all its equivalent wavevectors together. The modes nearest Γ also stand for the longer waves that the mesh misses, so their shares, and those of the lowest frequencies, depend on the mesh. The four-phonon rates are sampled at random, so the lifetime and share of a mode that is scattered mostly that way can be far off.", "Tunnelling between branches is in the conductivity, and is left out of the shares of the heat and of the medians.", "Wavevectors q are in the reciprocal axes of the conventional cell.", "The values leave out spin–orbit coupling.", "The remaining notes are on the crystal's structure and ground state.", "r²SCAN+rVV10 puts Cu's and Ag's filled d levels too high, so such a compound's gap is typically 0.6 to 1.1 eV too narrow, and can close."], "caution": "Some of these results are doubtful; see the notes after them.", "structure": {"cell": {"a": 5.859, "c": 5.283}, "sites": [["Ag", "2e", 0.5, 0, 0], ["W", "1a", 0, 0, 0], ["S", "4n", 0.2129, 0.2129, 0.2614]], "relaxed_in": "r²SCAN+rVV10", "starting_structure": "a guess, made by putting other elements into another crystal's structure, and relaxing or resizing it with learned potentials"}, "values": {"conductivity_W_per_m_K": 1.9, "conductivity_by_axis_W_per_m_K": {"a": 2.5, "b": 2.5, "c": 0.81}, "isotopically_pure_conductivity_W_per_m_K": 1.9, "conductivity_in_100_nm_grains_W_per_m_K": 1.5, "conductivity_by_axis_within_one_100_nm_grain_W_per_m_K": {"a": 1.9, "b": 1.9, "c": 0.64}, "frequency_below_which_heat_is_carried_in_100_nm_grains_cm-1": {"50%": 31, "90%": 94}, "percent_of_heat_by_the_lowest_three_branches_in_100_nm_grains": 63, "lattice_thermal_diffusivity_mm2_per_s": 1.3, "isochoric_heat_capacity_MJ_per_m3_K": 1.44, "heat_carriers": {"median_free_path_nm": 24, "median_speed_km_per_s": 2.0, "median_lifetime_ps": 16, "percent_of_heat_capacity_that_carries_half_the_heat": 1.7}, "heat_carriers_along_the_best_direction": {"median_speed_km_per_s": 1.9, "median_lifetime_ps": 15, "percent_of_heat_capacity_that_carries_half_the_heat": 0.88}, "heat_carriers_along_the_worst_direction": {"median_speed_km_per_s": 0.96, "median_lifetime_ps": 16, "percent_of_heat_capacity_that_carries_half_the_heat": 0.69}, "frequency_below_which_heat_is_carried_cm-1": {"50%": 27, "90%": 85}, "percent_of_heat_by_frequency_cm-1": {"0 to 20": 18, "20 to 30": 38, "30 to 40": 14, "40 to 50": 3, "50 to 60": 5, "60 to 70": 6, "70 to 80": 3, "80 to 90": 6, "90 to 100": 3, "over 100": 5}, "percent_of_heat_by_branch": {"1": 19, "2": 31, "3": 21, "4": 1, "5": 11, "6": 9, "7 to 21": 8}, "modes_that_carry_the_most_heat": [{"branch": 3, "at": "q = (1/11, 0, 1/13)", "equivalent_wavevectors": 8, "frequency_cm-1": 20, "speed_km_per_s": 3.4, "lifetime_ps": 36, "percent_of_heat": 4.3}, {"branch": 3, "at": "q = (1/11, 0, 0)", "equivalent_wavevectors": 4, "frequency_cm-1": 20, "speed_km_per_s": 3.6, "lifetime_ps": 37, "percent_of_heat": 3.0}, {"branch": 3, "at": "q = (1/11, 1/11, 1/13)", "equivalent_wavevectors": 8, "frequency_cm-1": 23, "speed_km_per_s": 2.8, "lifetime_ps": 43, "percent_of_heat": 3.0}, {"branch": 2, "at": "q = (2/11, 1/11, 1/13)", "equivalent_wavevectors": 16, "frequency_cm-1": 22, "speed_km_per_s": 2.7, "lifetime_ps": 24, "percent_of_heat": 2.6}, {"branch": 3, "at": "q = (1/11, 1/11, 0)", "equivalent_wavevectors": 4, "frequency_cm-1": 22, "speed_km_per_s": 2.9, "lifetime_ps": 53, "percent_of_heat": 2.3}, {"branch": 2, "at": "q = (3/11, 1/11, 1/13)", "equivalent_wavevectors": 16, "frequency_cm-1": 25, "speed_km_per_s": 2.4, "lifetime_ps": 22, "percent_of_heat": 1.9}, {"branch": 2, "at": "q = (5/11, 1/11, 1/13)", "equivalent_wavevectors": 16, "frequency_cm-1": 31, "speed_km_per_s": 2.5, "lifetime_ps": 17, "percent_of_heat": 1.5}, {"branch": 2, "at": "q = (2/11, 1/11, 0)", "equivalent_wavevectors": 8, "frequency_cm-1": 22, "speed_km_per_s": 2.9, "lifetime_ps": 23, "percent_of_heat": 1.5}], "heat_capacity_weighted_anharmonic_linewidth_percent_of_frequency": 5.4, "cubic_forces_at_classical_thermal_displacements_percent_of_harmonic": 18, "four_phonon_percent_of_heat_carrying_phonons_scattering": 25, "tunnelling_percent_of_conductivity": 5}, "ground_state": {"method": "r²SCAN+rVV10", "program": "dft", "energy_above_hull_meV_per_atom": 128, "magnetic_order": "none"}, "notes_on_the_results": {"notes": ["The conductivity would be 39% higher without four-phonon scattering, and 3% lower in the relaxation-time approximation.", "Our own correction for the longest sound waves, which phono3py's mesh samples poorly, gives 7% of the conductivity.", "The grains' walls are taken to scatter every phonon. The conductivity in grains includes 0.10 W/(m K) of tunnelling, which was calculated again with the walls' scattering added to the modes' widths. The values by axis within one grain include tunnelling.", "Tunnelling isn't calculated again for the mean values without four-phonon scattering and with one isotope of each element, but is held at 0.10 W/(m K).", "By the fitted force constants, the lowest optical mode at Γ is 43 cm⁻¹, moving the atoms mostly along c, with 88% of its kinetic energy on Ag and 12% on S; and the lowest mode of the waves that double the cell, at M, is 17 cm⁻¹, moving the atoms mostly perpendicular to c, with 87% of its kinetic energy on Ag and 13% on S. Under 40 cm⁻¹ the fit can be off by tens of cm⁻¹, and can hide a weak instability. A mode can be low because its atoms are heavy, so these shares needn't show which atom is held most loosely.", "At 300 K its phonons are strongly damped. Heat then also shifts their frequencies, which is left out, and can change the value by a third or more.", "A separate calculation of its harmonic spectrum, by frozen waves, found no imaginary mode at its own wavevectors.", "The remaining notes are on the crystal's structure and ground state.", "Another structure of this formula, one built by analogy with a form of Cu₂WS₄, in space group I-42m, lies 21 meV per atom below the crystal."]}, "run_times": {"this_property": ["Drawing of randomly displaced supercells: 1 s on 4 vCPUs (AMD EPYC).", "r²SCAN+rVV10 single point, 74 runs: from 6 s (28 atoms, 9 k-points) to 16 s (35 atoms, 16 k-points) on 16 vCPUs, summing to 12 min.", "r²SCAN+rVV10 single point, 78 runs: from 13 s (21 atoms, 2×2×2 k-mesh) to 24 s (28 atoms, 2×2×2 k-mesh) on 4 vCPUs (AMD EPYC), summing to 24 min.", "r²SCAN DFPT permittivity and Born charges with their ground state (7 atoms, 128 k-points, further k-points of its own for the field's response): 10 s on 16 vCPUs (AMD EPYC).", "phono3py and FourPhonon, phonon Boltzmann transport with three-phonon scattering and randomly sampled four-phonon processes, after a fit of force constants to given forces (7 atoms, 1,573 three-phonon q-points): 3.4 min on 16 vCPUs (AMD EPYC).", "Together these used 5.8 vCPU-hours."]}}